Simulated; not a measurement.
{"formula": "BaCoSi", "space_group": "P4/nmm", "property": "one free layer's structure and bands, and the energy to peel it off the crystal", "method": {"name": "r²SCAN+rVV10", "program": "dft", "known_error": "Layers with moments or a Hubbard U are all but untested against measurement, and in our tests of r²SCAN+rVV10 on others its exfoliation energies lay within the wide scatter of measurements for three crystals and 35% under the one measurement for a fourth, and of gapless layers only graphene has been compared, whose work function it put 0.3 eV too low."}, "notes": ["Those differ slightly, which adds to the error of any difference between the runs, and can by itself fail a check.", "The layer's values leave out spin–orbit coupling.", "The free layer keeps the order of spins that it has within the crystal, and no other was tried.", "r²SCAN can give a metal moments that the real one lacks, so the layer's may be false, and so may the bands that it has with them.", "The layer was relaxed with about 14 Å of vacuum between its images, keeping its symmetry, and wasn't tested for distortions or unstable vibrations. Its cell is converged to about 0.3% by its stress, with any steps made between relaxations in fixed cells.", "The space group and the ground state are the bulk crystal's, as are the sizes of the errors in the later notes, though their warnings about the method hold for the layer too."], "caution": "Some of these results are doubtful; see the notes after them.", "values": {"exfoliation_energy_meV_per_Å2": 41.4, "exfoliation_energy_meV_per_atom": 106, "layer_band_gap_eV": 0.0, "layer_states_at_fermi_level_per_eV_per_atom": 0.63, "layer_work_function_eV": 2.73, "layer_magnetic_order": "ferromagnetic", "layer_net_moment_μB_per_formula_unit": 0.49, "layer_thickness_between_outermost_nuclei_Å": 5.69, "layer_strain_when_freed_percent": 0.0, "layer_spacing_in_the_crystal_Å": 9.92, "shortest_contact_between_layers_Å": 4.99}, "structure": {"free_layer": {"layer_group_in_its_standard_setting": "p4/nmm", "cell": {"a": 3.915, "b": 3.915, "gamma": 90.0}, "columns": ["element", "x", "y", "height_Å"], "atoms": [["Ba", 0.5, 0.5, -2.843], ["Ba", 0.0, 0.0, 2.843], ["Co", 0.0, 0.5, 0.0], ["Co", 0.5, 0.0, 0.0], ["Si", 0.0, 0.0, -1.103], ["Si", 0.5, 0.5, 1.103]], "relaxed_in": "r²SCAN+rVV10"}, "bulk_crystal": {"origin_choice": 2, "cell": {"a": 3.915, "c": 9.918}, "sites": [["Ba", "2c", 0.25, 0.25, 0.291], ["Co", "2a", 0.75, 0.25, 0], ["Si", "2c", 0.25, 0.25, 0.8893]], "relaxed_in": "r²SCAN+rVV10", "starting_structure": "a calculated one from the Open Quantum Materials Database"}}, "ground_state": {"method": "r²SCAN+rVV10", "program": "dft", "energy_above_hull_meV_per_atom": 0, "magnetic_order": "ferromagnetic"}, "notes_on_the_results": {"notes": ["The shortest contact between the crystal's layers is Ba–Ba, which may be partly a chemical bond, unlike those in the van der Waals crystals of our tests.", "The remaining notes are on the crystal's structure and ground state.", "DFT often gives a metal weak moments that the real one lacks, so this one's may not be real."]}, "run_times": {"this_property": ["r²SCAN+rVV10 single point, 2 runs (6 atoms, 1,372 k-points, spin-polarised): 16 to 35 s each on 16 vCPUs (AMD EPYC).", "r²SCAN+rVV10 single point, 4 runs (6 atoms, 196 k-points, spin-polarised, cell with vacuum): 77 s to 1.9 min each on 4 vCPUs (AMD EPYC), summing to 6.3 min.", "r²SCAN+rVV10 relaxation in a fixed cell (6 atoms, 196 k-points, spin-polarised, cell with vacuum, 4 steps): 60 s on 16 vCPUs (AMD EPYC).", "r²SCAN+rVV10 single point with band energies, 2 runs (6 atoms, 196 k-points, bands at 96 k-points, spin-polarised, cell with vacuum): 29 to 75 s each on 16 vCPUs (AMD EPYC).", "Together these used 83 vCPU-minutes."]}}